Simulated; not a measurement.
{"formula": "CdIn4Sb4Se", "space_group": "R3m", "property": "a calculation that gave no result", "of": {"calculation": "a switching path"}, "method": {"name": "a switching path, for the crystal as relaxed in r²SCAN+rVV10", "program": "The DFT code for the ground state"}, "caution": "The crystal's structure or ground state is in some doubt; see the notes after the results.", "structure": {"cell": {"a": 4.57, "c": 55.59}, "sites": [["Cd", "3a", 0, 0, 0], ["In", "3a", 0, 0, 0.1983], ["In", "3a", 0, 0, 0.3957], ["In", "3a", 0, 0, 0.5997], ["In", "3a", 0, 0, 0.7968], ["Sb", "3a", 0, 0, 0.1473], ["Sb", "3a", 0, 0, 0.5487], ["Sb", "3a", 0, 0, 0.7458], ["Sb", "3a", 0, 0, 0.9501], ["Se", "3a", 0, 0, 0.3484]], "relaxed_in": "r²SCAN+rVV10", "starting_structure": "a calculated one, made by putting other elements into a structure from the Materials Project or the Crystallography Open Database and relaxing it with the learned potential PET-OMat"}, "ground_state": {"method": "r²SCAN+rVV10", "program": "dft", "energy_above_hull_meV_per_atom": 18, "magnetic_order": "none"}, "notes_on_the_results": {"notes": ["The polarisation would be the change from a reference, a non-polar structure halfway to the reversed crystal, and each one that DFT was given couldn't be relaxed, or changed too far as it relaxed. The search found only far references, which take a large shear, or a shift of over 1.2 Å for some atom or 0.56 Å as a root mean square. A real crystal may well not switch by so long a route. In r²SCAN+rVV10 the crystal's own gap is only 0.05 eV, under our limit of 0.15 eV, below which a Berry phase may not be converged.", "The remaining notes are on the crystal's structure and ground state.", "In r²SCAN+rVV10, a gap as narrow as this crystal's is often half the real one, or less."]}, "run_times": {"this_calculation": ["r²SCAN+rVV10 relaxation, 3 runs (10 atoms): from 28 s (324 k-points, 5 steps) to 57 s (128 k-points, 17 steps) on 16 vCPUs (AMD EPYC), summing to 1.9 min."]}}